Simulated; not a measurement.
{"material": "amorphous Hf₆₁Ta₃₃Nb₆ oxide", "family": "amorphous high-κ oxides", "design": {"base": "Hf", "second": "Nb", "second_percent": 6, "third": "Ta", "third_percent": 33, "fourth": null, "fourth_percent": 0, "nitrogen": 0}, "nominal_atomic_percent": {"Hf": 19.09, "Nb": 1.88, "O": 68.7, "Ta": 10.33}, "method": "One cell of this glass, which learned potentials quenched from the melt and DFT then relaxed. One cell's values scatter about the glass's. Springs kept the hot anions from pairing. So fast a quench leaves more disorder than a real glass has, and the composition may really crystallise or unmix. VASP then calculated the cells in r²SCAN+rVV10 at one k-point, without spin. A cell counts as relaxed if no force is over 0.15 eV/Å. A learned potential proposes how the ions follow a strain or a field, and directions in which it slides are pinned. That can leave one cell's modulus a fifth too high. The moduli are Voigt's averages, an upper bound. Neighbours are counted within 1.32 times the cation's usual distance to its three nearest anions, and their means are over the cations. The mean bond length averages each kind of bond's median. The formation energy is from the elements' crystals and molecules, whose runs had their own cutoff and k-meshes, with no correction. The electrons' responses are plain r²SCAN's. The spectrum is of independent electrons on a finer mesh, with the empty bands raised by HSE06's shift. Tauc's line is fitted where α is 30,000 to 200,000 per cm, and no gap is given where it ends well below the cells' lowest transitions. The index is at 633 nm, from ε∞ in a finite field, with that spectrum's dispersion.", "check_against_measurements": {"summary": "Against measurements on dense films and bulk glasses of oxides and oxynitrides, this method's mean error, and its root-mean-square error in a change, were: density 1% low and 5% (45 cases); Young's modulus 18% low and 21% (29 cases); index 1% high and 3% (34 cases); dielectric constant κ 3% low and 37% (76 cases); Tauc gap 13% low and 23% (31 cases, and 1 with no value). Over amorphous materials of all sorts, they were 1% high and 2% for 50 bond lengths, and 1% high and 13% for 53 coordination numbers. No formation energy or thermal conductivity was compared.", "properties": {"density": {"bar": "met", "least_change_taken_as_resolved": "12%"}, "Young's modulus": {"bar": "missed, with an error in a change of 21% (23% among films), against a bar of 11% and 64% for predicting no change", "least_change_taken_as_resolved": "26%"}, "refractive index": {"bar": "missed, with an error in a change of 4.1% among films, against a bar of 3.5% and 19% for predicting no change", "least_change_taken_as_resolved": "7%"}, "dielectric constant κ": {"bar": "missed, with an error in a change of 37% (45% among films), against a bar of 15% and 90% for predicting no change", "least_change_taken_as_resolved": "57%"}, "Tauc gap": {"bar": "missed, with an error in a change of 23%, against a bar of 9% and 39% for predicting no change", "least_change_taken_as_resolved": "26%"}, "mean bond length": {"bar": "missed, with an error in a change of 2.7% among films, against a bar of 2% and 22% for predicting no change", "least_change_taken_as_resolved": "4%"}, "mean coordination number": {"bar": "missed, with an error in a change of 13% (15% among films), against a bar of 10% and 69% for predicting no change", "least_change_taken_as_resolved": "17%"}}}, "atoms_in_the_cell": {"Hf": 19, "Nb": 2, "O": 68, "Ta": 10}, "density_g_per_cm3": 8.336, "youngs_modulus_gpa": 111.994, "mean_coordination": 6.065, "mean_bond_length_angstrom": 2.057, "formation_energy_ev_per_atom": -3.388, "static_dielectric_constant": 17.703, "refractive_index": 2.089, "tauc_gap_ev": 4.646, "bulk_modulus_gpa": 89.421, "shear_modulus_gpa": 43.366, "electronic_dielectric_constant": 4.211, "hse06_gap_between_levels_at_gamma_ev": 4.418, "failures": [], "structure_from_the_learned_potential": {"cubic_cell_side_angstrom": 10.943, "positions_angstrom": {"Hf": [[6.097, 2.131, 4.182], [2.447, 9.53, 1.777], [9.553, 1.508, 10.132], [7.892, 10.266, 1.094], [4.728, 7.668, 0.146], [2.79, 1.446, 2.895], [8.722, 8.602, 9.32], [8.541, 8.814, 5.573], [5.586, 0.046, 8.608], [8.623, 3.095, 2.047], [4.386, 3.804, 9.467], [8.02, 7.184, 2.173], [3.013, 9.024, 8.568], [0.274, 7.365, 7.491], [1.202, 3.308, 10.635], [5.423, 9.686, 3.5], [1.16, 7.181, 10.74], [0.105, 7.372, 3.299], [0.287, 3.138, 3.956]], "Nb": [[3.064, 6.959, 5.117], [8.764, 4.982, 4.797]], "O": [[4.445, 4.862, 2.369], [8.616, 2.493, 8.708], [6.407, 4.291, 8.533], [8.979, 10.503, 10.086], [0.628, 1.324, 9.864], [1.693, 3.832, 5.674], [5.686, 2.954, 6.042], [2.766, 2.501, 9.408], [1.894, 7.248, 8.733], [5.747, 6.52, 7.276], [6.204, 0.02, 10.564], [6.338, 0.369, 2.23], [3.061, 1.804, 6.85], [7.593, 5.838, 3.65], [6.475, 8.7, 5.307], [3.106, 6.688, 0.779], [8.119, 6.652, 9.039], [1.287, 7.461, 5.725], [1.013, 5.295, 0.598], [10.345, 5.925, 4.662], [0.503, 1.936, 7.384], [9.984, 1.775, 3.052], [9.892, 6.847, 1.787], [7.155, 9.006, 2.619], [10.211, 2.937, 0.488], [6.092, 6.776, 1.417], [3.655, 7.775, 6.803], [7.834, 4.857, 1.209], [3.999, 1.528, 1.202], [5.996, 0.275, 4.671], [9.647, 8.636, 7.26], [4.118, 8.084, 4.119], [0.916, 9.356, 3.583], [1.025, 8.139, 1.521], [3.111, 4.038, 0.228], [9.889, 4.29, 3.027], [4.514, 9.093, 1.537], [5.118, 5.582, 10.457], [7.021, 0.798, 7.337], [8.212, 6.637, 6.104], [10.089, 3.41, 5.634], [3.57, 0.064, 9.14], [2.585, 8.88, 10.615], [3.826, 5.282, 5.215], [9.206, 8.084, 3.914], [10.538, 7.796, 9.591], [1.959, 6.243, 3.345], [1.537, 0.317, 1.706], [7.878, 3.133, 4.105], [9.624, 10.335, 2.03], [1.807, 3.398, 2.533], [5.412, 2.069, 8.688], [4.928, 8.463, 9.223], [7.069, 9.132, 7.973], [1.169, 1.265, 4.19], [0.666, 4.074, 8.966], [6.329, 2.938, 2.202], [9.536, 10.501, 4.934], [3.766, 4.337, 7.649], [7.957, 4.169, 6.584], [4.581, 9.998, 7.122], [3.556, 10.611, 3.299], [1.491, 10.159, 7.898], [4.049, 2.53, 4.163], [8.078, 1.502, 0.718], [7.931, 8.401, 0.246], [10.553, 5.571, 7.306], [5.86, 3.243, 10.843]], "Ta": [[5.774, 1.513, 0.798], [3.715, 3.398, 6.042], [10.669, 10.883, 3.507], [5.595, 8.406, 6.966], [0.37, 3.786, 7.06], [1.972, 1.039, 8.345], [7.383, 5.75, 7.639], [5.945, 4.829, 1.13], [2.64, 5.121, 1.853], [7.044, 2.646, 7.625]]}}, "structure_relaxed_by_dft": {"cubic_cell_side_angstrom": 10.885, "positions_angstrom": {"Hf": [[6.091, 2.069, 4.113], [2.465, 9.48, 1.772], [9.516, 1.508, 10.057], [7.845, 10.233, 1.087], [4.722, 7.644, 0.132], [2.757, 1.445, 2.889], [8.673, 8.569, 9.258], [8.452, 8.808, 5.559], [5.554, 0.004, 8.564], [8.602, 3.098, 1.997], [4.385, 3.813, 9.404], [7.982, 7.163, 2.164], [2.982, 8.956, 8.501], [0.243, 7.294, 7.476], [1.233, 3.284, 10.589], [5.389, 9.617, 3.499], [1.144, 7.141, 10.705], [0.084, 7.345, 3.301], [0.283, 3.152, 3.946]], "Nb": [[3.014, 6.901, 5.066], [8.688, 4.946, 4.771]], "O": [[4.438, 4.84, 2.387], [8.623, 2.509, 8.624], [6.387, 4.244, 8.498], [8.931, 10.454, 10.016], [0.651, 1.311, 9.833], [1.672, 3.829, 5.673], [5.669, 2.9, 5.999], [2.786, 2.482, 9.353], [1.884, 7.166, 8.697], [5.718, 6.45, 7.304], [6.168, 10.874, 10.527], [6.309, 0.457, 2.27], [3.03, 1.784, 6.798], [7.504, 5.793, 3.626], [6.391, 8.583, 5.231], [3.106, 6.678, 0.82], [8.094, 6.615, 9.049], [1.254, 7.38, 5.715], [1.024, 5.261, 0.607], [10.285, 5.888, 4.675], [0.457, 1.912, 7.366], [9.952, 1.79, 2.992], [9.853, 6.829, 1.754], [7.122, 9.001, 2.605], [10.159, 2.947, 0.464], [6.036, 6.773, 1.456], [3.623, 7.69, 6.756], [7.825, 4.879, 1.177], [3.957, 1.524, 1.187], [5.991, 0.231, 4.693], [9.604, 8.596, 7.211], [4.022, 8.037, 4.034], [0.902, 9.305, 3.617], [1.054, 8.089, 1.555], [3.129, 4.044, 0.217], [9.829, 4.3, 3.016], [4.525, 9.083, 1.521], [5.11, 5.602, 10.388], [7.002, 0.755, 7.314], [8.129, 6.636, 6.08], [10.013, 3.368, 5.594], [3.544, 0.04, 9.097], [2.593, 8.815, 10.561], [3.821, 5.238, 5.152], [9.119, 8.03, 3.904], [10.488, 7.784, 9.549], [1.908, 6.179, 3.354], [1.489, 0.304, 1.727], [7.848, 3.092, 4.075], [9.59, 10.267, 1.996], [1.801, 3.369, 2.501], [5.399, 2.026, 8.675], [4.934, 8.464, 9.151], [7.071, 9.062, 7.856], [1.161, 1.279, 4.198], [0.737, 4.09, 8.918], [6.317, 2.964, 2.162], [9.45, 10.469, 4.889], [3.765, 4.314, 7.582], [7.898, 4.138, 6.528], [4.539, 9.919, 7.062], [3.546, 10.566, 3.294], [1.475, 10.083, 7.835], [4.052, 2.506, 4.115], [8.027, 1.51, 0.678], [7.856, 8.367, 0.24], [10.365, 5.522, 7.316], [5.832, 3.257, 10.786]], "Ta": [[5.736, 1.526, 0.768], [3.714, 3.377, 5.978], [10.625, 10.845, 3.481], [5.548, 8.31, 6.917], [0.332, 3.759, 7.047], [1.97, 1.03, 8.292], [7.387, 5.714, 7.628], [5.936, 4.834, 1.14], [2.644, 5.103, 1.859], [7.007, 2.61, 7.572]]}}, "run_times": ["melt and quench on the learned potential PET-MAD-S 1.6 (with VASP's single points, to correct its pressure), 6 runs (99 atoms): 6,004 to 7,838 s each on 4 vCPUs (AMD EPYC).", "r²SCAN+rVV10 relaxation in VASP, 6 runs (99 atoms): 452 to 910 s each on 16 vCPUs (AMD EPYC, Intel Xeon).", "r²SCAN response to a field in VASP, 4 runs (99 atoms): 1,247 to 2,970 s each on 16 vCPUs (AMD EPYC, Intel Xeon).", "r²SCAN+rVV10 force constants in VASP, 4 runs (99 atoms): 488 to 1,282 s each on 16 vCPUs (AMD EPYC, Intel Xeon).", "r²SCAN+rVV10 elastic constants in VASP, 6 runs (99 atoms): 674 to 1,789 s each on 16 vCPUs (AMD EPYC, Intel Xeon).", "HSE06 levels in VASP, 4 runs (99 atoms): 190 to 374 s each on 16 vCPUs (Intel Xeon).", "r²SCAN optical spectrum in VASP, 4 runs (99 atoms): 549 to 845 s each on 16 vCPUs (AMD EPYC, Intel Xeon)."]}